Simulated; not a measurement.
{"subject": "Segregation of Cu in place of Ru to the Σ3 (112)[1-10] symmetric tilt boundary of RuAl (CsCl type)", "series": ["Guests in place of Ru at the Σ3 (112)[1-10] symmetric tilt boundary of RuAl (CsCl type), in which the guest changes", "Cu in place of Ru at the grain boundaries of RuAl (CsCl type), in which the boundary changes"], "method": "Plane-wave PAW r²SCAN, at a cutoff of 450 eV, with no spin–orbit coupling, zero-point energy or entropy. The periodic cell has 176 sites and one guest for every 0.87 nm² of the boundary, 9.9 Å from its images. Its size is fixed, and its second boundary, whose atoms are held, is 13.5 Å away. The learned potential PET-MAD proposed forms at the boundary from 30 starts. r²SCAN relaxed 3 of those forms, mostly the likeliest to be lowest. The perfect crystal, in a cell of 128 sites, was searched likewise. Throughout, the perfect crystal included, the guest replaces one Ru atom. It may prefer another sort of site, which isn't compared here. A guest beside a vacancy wasn't tried, and a large one may lie lower there. Relaxations ran to 0.015 eV/Å, looser than the program's default, on 4 k-points with a Gaussian smearing of 0.25 eV. Each energy is a single point on 24 k-points, at a smearing of 0.15 eV, with a search for lower electronic states, extrapolated to no smearing. In those the program solves a few k-points and interpolates to the rest, which isn't its default, and the search's trials take a coarser mesh. The other cells' meshes are about as dense. The other methods are such single points on r²SCAN's lowest structures, scaled to their own volume of RuAl: PBEsol (360 eV, lengths × 0.9975) and RPBE (360 eV, lengths × 1.0131). Neighbours are an element's atoms up to 1.25 times as far as its nearest. A segregation energy is a form's energy less that of the guest's lowest form in the perfect crystal, so a negative one means that the boundary binds it. Whether the guest would dissolve or precipitate isn't tested.", "known_errors": "In our tests on 6 cases in conducting compounds, twice the area moved the lowest segregation energy by 0.03 eV on average (3% of the mean size, and at most 0.05 eV), and the change in the work of separation by 0.02 eV on average (2% of the mean size, and at most 0.03 eV). Harder searches on other potentials found a form over 0.05 eV lower, in the bulk or at the boundary, in 1 of 20 random cases, and on the faces in 1 of 20. The wider cells were of NiAl, RuAl and TiN, the searches were in those, ZrN and TaN, and neither had a silicide or an antisite.", "lab_check": "Too few measurements could be compared to pass or fail our segregation energies in conducting compounds. Against the only one, a loosely measured free energy in NiAl, r²SCAN bound the guest too strongly, by 438% of the measured size.", "clean_boundary": {"method": "r²SCAN", "crystal": "CsCl type", "sigma": 3, "disorientation_deg": 60.0, "energy_J_m2": 0.633, "excess_volume_A": 0.14, "work_of_separation_J_m2": 4.86, "roomiest_hole_radius_A": 1.87, "roomiest_hole_radius_in_the_bulk_A": 1.67, "repeat_in_coincidence_cells": 1, "found_by": "A search of 1,492 trials on interatomic potentials, ranked by the learned PET-MAD, varied the grains' slide, the boundary's number of atoms and its repeat, at the crystal's composition. r²SCAN relaxed the lowest candidates, and this is the lowest of those that ended soundly, or the simplest that ties with it."}, "doubts": ["Some of these results are doubtful; see the notes after them."], "in_the_perfect_crystal": [{"form": "in place of Ru", "r²SCAN": {"site_without_the_guest": {"neighbours": "8 Al at a mean 2.58 Å and 6 Ru at a mean 2.98 Å", "Voronoi_volume_A3": 13.3}, "guest_to_neighbours_A": {"Al": [2.64, 2.64, 2.64, 2.64, 2.64, 2.64, 2.64, 2.64], "Ru": [2.93, 2.93, 2.93, 2.93, 2.93, 2.93]}, "guest_Voronoi_volume_A3": 13.7, "largest_move_of_the_host_A": 0.06, "guest_Bader_charge_e": -0.72}}], "at_the_boundary": [{"form": "in place of Ru, 1.3 Å from the plane", "such_places_per_nm2": 9.18, "r²SCAN": {"site_without_the_guest": {"neighbours": "6 Ru at a mean 2.89 Å and 7 Al at a mean 2.62 Å", "Voronoi_volume_A3": 13.6}, "guest_to_neighbours_A": {"Al": [2.56, 2.61, 2.62, 2.62, 2.66, 2.71, 2.71], "Ru": [2.61, 2.86, 2.9, 2.9, 2.91, 2.91]}, "guest_Voronoi_volume_A3": 13.8, "largest_move_of_the_host_A": 0.08, "guest_Bader_charge_e": -0.61, "segregation_energy_eV": -0.11}}, {"form": "in place of Ru, on the plane (the roomiest site)", "such_places_per_nm2": 4.59, "r²SCAN": {"site_without_the_guest": {"neighbours": "8 Al at a mean 2.64 Å and 6 Ru at a mean 2.98 Å", "Voronoi_volume_A3": 14.0}, "guest_to_neighbours_A": {"Al": [2.61, 2.62, 2.64, 2.64, 2.73, 2.73, 2.73, 2.73], "Ru": [2.92, 2.93, 2.93, 2.93, 3.02, 3.02]}, "guest_Voronoi_volume_A3": 14.3, "largest_move_of_the_host_A": 0.06, "guest_Bader_charge_e": -0.66, "segregation_energy_eV": 0.05}}, {"form": "in place of Ru, 2.5 Å from the plane (the tightest site)", "such_places_per_nm2": 9.18, "r²SCAN": {"site_without_the_guest": {"neighbours": "8 Al at a mean 2.58 Å and 6 Ru at a mean 3.01 Å", "Voronoi_volume_A3": 13.3}, "guest_to_neighbours_A": {"Al": [2.6, 2.6, 2.63, 2.63, 2.64, 2.65, 2.65, 2.67], "Ru": [2.92, 2.92, 2.93, 2.98, 2.98, 3.01]}, "guest_Voronoi_volume_A3": 13.7, "largest_move_of_the_host_A": 0.08, "guest_Bader_charge_e": -0.71, "segregation_energy_eV": 0.34}}], "lowest_form": {"segregation_energy_eV": {"r²SCAN": -0.11, "PBEsol": -0.15, "RPBE": -0.13}, "agreement": "The methods agree on the sign. In r²SCAN, PBEsol and RPBE the boundary binds the guest. They span 0.04 eV, or 27% of the largest."}, "cohesion": {"method": "The cell is parted at the weakest cut that was found for the clean boundary (others may be as weak) by 13 Å of vacuum, with a dipole correction, and relaxed. The change in the work of separation is the guest's energy on the faces less that in its lowest form at the boundary (Rice and Wang's measure), so a positive one strengthens it and a negative one embrittles it. This is ideal brittle parting, with no plasticity, and it matters only as far as the guest gathers there. r²SCAN relaxed 3 of the potential's forms on the faces.", "lab_check": "Too few measurements could be compared to pass or fail our changes to cohesion in conducting compounds. r²SCAN had the right sign for 0 of 2 guests that mechanical tests find to strengthen NiAl's boundaries, or for 2 of 2 with the guest left where the cut finds it. No other compound was checked.", "doubts": ["Some of these results are doubtful; see the notes after them."], "with_the_guest_in_its_lowest_form_on_or_just_under_either_face": {"form": "in place of Ru, 0.2 Å beneath the outermost plane of a face that ends in Al and Ru", "r²SCAN": {"site_without_the_guest": {"neighbours": "5 Al at a mean 2.57 Å and 3 Ru at a mean 2.85 Å"}, "guest_to_neighbours_A": {"Al": [2.43, 2.51, 2.55, 2.55, 2.76], "Ru": [2.78, 2.78, 2.79]}, "largest_move_of_the_host_A": 0.21, "guest_Bader_charge_e": -0.74, "change_in_work_function_eV": 0.0, "segregation_energy_eV": -0.96}, "change_in_work_of_separation_eV_per_guest": {"r²SCAN": -0.85, "PBEsol": -0.98, "RPBE": -0.86}, "at_this_coverage": {"r²SCAN": {"J_m2": -0.16, "percent_of_the_clean_work": -3.2}}, "agreement": "The methods agree on the sign. In r²SCAN, PBEsol and RPBE it lowers the work of separation of the boundary. They span 0.13 eV, or 13% of the largest."}, "with_the_guest_left_where_that_cut_finds_it": "the same form", "notes_on_the_results": {"doubts": ["In r²SCAN, on the faces, the cell without the guest is magnetic, which may be an artefact."]}}, "structure": {"about": "The lowest form at the boundary, relaxed in r²SCAN, in Å, from the guest outwards. The boundary is normal to z.", "cell": [[8.437, 5.167, 0.0], [-8.437, 5.167, 0.0], [0.0, 0.0, 27.069]], "atoms": "Cu 0.00 0.00 0.00; Al 0.00 2.56 0.00; Al 0.00 -0.95 -2.43; Ru 0.00 -0.07 2.61; Al -2.16 0.86 -1.20; Al 2.16 0.86 -1.20; Al 0.00 -2.66 0.01; Al 2.09 -1.03 1.38; Al -2.09 -1.03 1.38; Ru 0.00 1.63 -2.35; Ru 2.07 1.55 1.32; Ru -2.07 1.55 1.32; Ru 2.09 -1.72 -1.09; Ru -2.09 -1.72 -1.09; Al 0.00 2.49 2.71; Al 0.00 -2.66 2.73; Ru 2.11 -0.06 -3.58; Ru -2.11 -0.06 -3.58; Ru 2.11 3.42 -1.11; Ru -2.11 3.42 -1.11; Ru 4.21 -0.02 0.10; Ru -4.21 -0.02 0.10; Ru 0.00 -3.51 -2.38; Ru 2.10 -3.59 1.35; Ru -2.11 -3.59 1.35; Al 2.10 0.78 3.85; Al -2.10 0.78 3.85; Ru 2.14 -1.80 3.81; Ru -2.14 -1.80 3.81; Al 2.11 2.53 -3.57; Al -2.11 2.53 -3.57; Al 0.00 4.22 -2.39; Al 0.00 0.78 -4.81; Al 2.10 -2.63 -3.57; Al -2.10 -2.63 -3.57; Al 4.23 2.54 -0.02; Al 4.22 -0.92 -2.39; Al -4.23 2.54 -0.02; Al -4.22 -0.92 -2.39; Ru 4.21 -0.09 2.62; Ru -4.22 -0.09 2.62; Ru 0.00 5.13 0.09; Al 0.00 -0.97 5.05; Ru 4.24 1.67 -2.40; Ru -4.24 1.67 -2.40; Ru 0.00 -1.81 -4.83; Ru 0.00 1.61 5.09; Ru 2.11 3.38 3.80; Ru -2.11 3.38 3.80; Al 4.20 2.46 2.70; Al -4.20 2.46 2.70; Ru 0.00 5.10 2.61; Ru 0.00 3.36 -4.82; Ru 0.00 -3.56 5.09; Al 2.11 -0.92 -6.01; Al -2.12 -0.92 -6.01; Al 4.22 0.78 -4.82; Al -4.22 0.78 -4.82; Al 6.33 0.84 -1.17; Al -6.33 0.84 -1.17; Al 0.00 -4.39 -4.81; Al 6.32 -1.03 1.35; Al -6.33 -1.03 1.35; Ru 2.11 1.67 -6.02; Ru -2.11 1.67 -6.01; Al 0.00 4.18 5.09; Ru 2.10 -0.10 6.28; Ru -2.11 -0.10 6.28; Ru 4.22 -1.81 -4.82; Ru -4.22 -1.81 -4.82; Al 4.22 -0.99 5.10; Al -4.22 -0.99 5.10; Ru 4.21 1.60 5.08; Ru -4.21 1.60 5.08; Al 2.10 2.49 6.27; Al -2.11 2.49 6.27; Al 2.11 -2.68 6.27; Al -2.12 -2.68 6.27; Ru 0.00 -0.08 -7.25; Ru 6.33 -0.06 -3.58; Ru -6.33 -0.06 -3.58; Ru 2.11 -3.50 -6.02; Ru -2.11 -3.50 -6.02; Al 6.33 0.79 3.86; Al -6.33 0.79 3.86; Al 0.00 0.75 7.52; Al 0.00 2.50 -7.26; Ru 0.00 -1.83 7.50; Al 0.00 -2.68 -7.27; Ru 0.00 3.33 7.51; Ru 4.22 -0.08 -7.25; Ru -4.22 -0.08 -7.25; Al 4.22 0.74 7.52; Al -4.22 0.74 7.52; Al 0.00 -4.42 7.52; Al 2.11 0.79 -8.44; Al -2.11 0.79 -8.44; Al 4.22 2.49 -7.26; Al -4.22 2.49 -7.26; Al 6.33 -0.92 -6.01; Al -6.33 -0.92 -6.01; Ru 4.22 -1.84 7.52; Ru -4.22 -1.84 7.52; Ru 0.00 5.08 -7.25; Ru 2.11 -1.79 -8.45; Ru -2.11 -1.79 -8.45; Ru 6.33 -0.10 6.28; Ru -6.33 -0.10 6.28; Al 2.10 -0.95 8.71; Al -2.11 -0.95 8.71; Ru 2.11 1.64 8.71; Ru -2.11 1.64 8.71; Ru 2.11 3.37 -8.45; Ru -2.11 3.37 -8.45; Ru 2.11 -3.53 8.71; Ru -2.11 -3.53 8.71; Al 0.00 -0.98 -9.67; Ru 0.00 1.60 -9.73; Ru 0.00 -0.10 9.95; Al 0.00 2.47 9.96; Al 0.00 -2.69 9.95; Ru 0.00 -3.57 -9.73; Al 0.00 4.19 -9.66; Al 6.33 0.79 -8.44; Al -6.33 0.79 -8.44; Al 4.22 -0.98 -9.67; Al -4.22 -0.98 -9.67; Ru 4.22 1.60 -9.73; Ru -4.22 1.60 -9.73; Al 6.33 -0.94 8.71; Ru 4.22 -0.11 9.95; Ru -4.22 -0.10 9.95; Al -6.33 -0.94 8.71; Al 4.22 2.47 9.96; Al -4.22 2.47 9.96; Ru 2.11 -0.12 -10.93; Ru -2.11 -0.12 -10.93; Ru 0.00 5.06 9.95; Al 2.11 2.49 -10.82; Al -2.11 2.48 -10.82; Al 2.11 -2.68 -10.82; Al -2.11 -2.68 -10.82; Al 2.11 0.78 11.14; Al -2.11 0.78 11.14; Ru 2.11 -1.81 11.15; Ru -2.11 -1.81 11.15; Ru 2.11 3.36 11.14; Ru -2.11 3.36 11.14; Al 0.00 0.87 -12.18; Ru 0.00 -1.74 -12.18; Al 0.00 -0.99 12.37; Ru 0.00 1.59 12.43; Ru 6.33 -0.12 -10.93; Ru -6.33 -0.12 -10.93; Ru 0.00 3.43 -12.18; Al 6.32 0.78 11.14; Al -6.33 0.78 11.14; Al 0.00 -4.30 -12.18; Al 4.22 0.87 -12.18; Al -4.22 0.87 -12.18; Ru 0.00 -3.58 12.43; Ru 4.22 -1.74 -12.18; Ru -4.22 -1.74 -12.18; Al 0.00 4.17 12.37; Al 4.22 -0.99 12.37; Al -4.22 -0.99 12.37; Ru 4.22 1.59 12.43; Ru -4.22 1.59 12.43; Ru 2.11 -0.12 -13.44; Ru -2.11 -0.12 -13.44; Al 2.11 2.49 13.52; Al -2.11 2.48 13.52; Al 2.11 -2.68 13.52; Al -2.11 -2.68 13.52; Ru 6.33 -0.12 -13.44; Ru -6.33 -0.12 -13.44"}, "notes_on_the_results": {"doubts": ["In r²SCAN, at the boundary, the cell without the guest is magnetic, which may be an artefact."]}, "run_times": ["relaxations with the learned potential PET-MAD, which propose the guest's sites, 3 runs (128 to 176 atoms): 32 to 192 s each on 16 vCPUs (AMD EPYC, Intel Xeon).", "r²SCAN relaxation, 7 runs (128 to 176 atoms): 93 to 323 s each on 8 vCPUs (AMD EPYC).", "r²SCAN single point, with a search for lower electronic states, in the DFT code (128 atoms): 162 s on 16 vCPUs (AMD EPYC).", "r²SCAN single point, with a search for lower electronic states, in the DFT code, 6 runs (128 to 176 atoms): 33 to 101 s each on one H200.", "PBEsol stresses of the perfect crystal, for its lattice, in the DFT code (2 atoms): 5 s on 16 vCPUs (AMD EPYC).", "PBEsol single point, with a search for lower electronic states, in the DFT code, 6 runs (128 to 176 atoms): 17 to 46 s each on one H200.", "RPBE stresses of the perfect crystal, for its lattice, in the DFT code (2 atoms): 5 s on 16 vCPUs (AMD EPYC).", "RPBE single point, with a search for lower electronic states, in the DFT code, 4 runs (128 to 176 atoms): 21 to 40 s each on one H100.", "RPBE single point, with a search for lower electronic states, in the DFT code, 2 runs (176 atoms): 24 to 44 s each on one H200.", "r²SCAN relaxation, 5 runs (176 atoms): 25 to 36 s each on one H200.", "r²SCAN single point, with a search for lower electronic states, in the DFT code (176 atoms): 74 s on one H100."]}